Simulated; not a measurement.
{"formula": "HgZnSeS", "space_group": "R3m", "property": "Seebeck coefficient against doping and temperature", "of": {"carriers": "holes"}, "method": {"name": "Boltzmann equation at a constant relaxation time, on HSE06's bands with spin–orbit coupling, as our own script fitted them to its levels and r²SCAN's", "program": "The DFT code and BoltzTraP2 26.3.1", "known_error": "In our tests on 16 doped crystals with gaps under 1 eV in r²SCAN, it missed 66 measured coefficients by 20 μV/K in the median, and nine in ten by under 70."}, "notes": ["BoltzTraP2 interpolated the bands from 216 k-points that symmetry leaves distinct, and misses further points near the edges by about 2 meV.", "Each mass is that of one parabolic band with as many holes and the same conductivity or Seebeck coefficient.", "The values without an axis are for grains of all orientations side by side.", "While one sign of carrier conducts, the coefficient depends on how the relaxation time changes with energy, and not on its length. The second set of values has scattering in proportion to the density of states, which in doped crystals missed measurements by more, nearly always falling short, and sometimes had the wrong sign.", "Doping only moves the Fermi level in the static crystal's bands, which is crude at 10²¹ per cm³. Phonon drag and polarons are left out, and whether the crystal can be so doped or so heated isn't calculated.", "The remaining notes are on the crystal's structure and ground state.", "Without spin–orbit coupling, a narrow gap in r²SCAN+rVV10 of a compound of Sb, Te, Hg or Tl can be too wide as well as too narrow."], "caution": "Some of these results are doubtful; see the notes after them.", "values": {"net_doping_per_cm3": [1e+18, 1e+19, 1e+20, 1e+21], "seebeck_coefficient_microvolt_per_K": {"300 K": [501, 310, 147, 54], "600 K": [621, 424, 238, 100], "900 K": [688, 492, 300, 137]}, "seebeck_coefficient_with_scattering_by_density_of_states_microvolt_per_K": {"300 K": [391, 209, 88, 25], "600 K": [526, 331, 158, 51], "900 K": [528, 402, 216, 80]}, "seebeck_coefficient_by_axis_microvolt_per_K": {"a": {"300 K": [496, 306, 145, 51], "600 K": [616, 419, 232, 97], "900 K": [683, 487, 294, 134]}, "c": {"300 K": [519, 325, 154, 62], "600 K": [639, 442, 254, 108], "900 K": [704, 509, 316, 144]}}, "conductivity_over_relaxation_time_1e18_per_ohm_m_s": {"300 K": [0.041, 0.41, 3.9, 34], "600 K": [0.038, 0.38, 3.8, 34], "900 K": [0.036, 0.36, 3.6, 33]}, "conductivity_over_relaxation_time_by_axis_1e18_per_ohm_m_s": {"a": {"300 K": [0.05, 0.49, 4.6, 37], "600 K": [0.045, 0.44, 4.3, 37], "900 K": [0.041, 0.41, 4.0, 36]}, "c": {"300 K": [0.024, 0.24, 2.5, 28], "600 K": [0.026, 0.26, 2.6, 28], "900 K": [0.026, 0.26, 2.7, 27]}}, "undoped_seebeck_coefficient_microvolt_per_K": {"900 K": -455}, "undoped_seebeck_coefficient_with_scattering_by_density_of_states_microvolt_per_K": {"900 K": -650}, "undoped_seebeck_coefficient_by_axis_microvolt_per_K": {"a": {"900 K": -419}, "c": {"900 K": -527}}, "undoped_conductivity_over_relaxation_time_1e18_per_ohm_m_s": {"900 K": 0.0035}, "undoped_conductivity_over_relaxation_time_by_axis_1e18_per_ohm_m_s": {"a": {"900 K": 0.0035}, "c": {"900 K": 0.0035}}, "undoped_carriers_of_each_sign_per_cm3": {"900 K": 1.5e+16}, "fermi_level_below_the_valence_band_top_eV": {"300 K": [-0.07, -0.01, 0.07, 0.26], "600 K": [-0.22, -0.1, 0.03, 0.25], "900 K": [-0.4, -0.22, -0.03, 0.23]}, "conductivity_mass_in_electron_masses": {"300 K": [0.68, 0.69, 0.72, 0.82], "600 K": [0.74, 0.74, 0.75, 0.83], "900 K": [0.78, 0.78, 0.79, 0.84]}, "seebeck_mass_in_electron_masses": {"300 K": [1.1, 1.1, 1.3, 1.8], "600 K": [1.3, 1.4, 1.4, 1.8], "900 K": [1.5, 1.5, 1.6, 1.8]}, "highest_power_factor_over_relaxation_time_1e10_W_per_m_K2_s": {"300 K": 10, "600 K": 34, "900 K": 63}, "doping_at_that_power_factor_per_cm3": {"300 K": 1e+21, "600 K": 1e+21, "900 K": 1e+21}, "seebeck_coefficient_at_that_power_factor_microvolt_per_K": {"300 K": 54, "600 K": 100, "900 K": 137}, "with_a_coefficient_of_at_least_100_microvolt_per_K": {"highest_power_factor_over_relaxation_time_1e10_W_per_m_K2_s": {"300 K": 8.9}, "doping_at_that_power_factor_per_cm3": {"300 K": 2e+20}, "seebeck_coefficient_at_that_power_factor_microvolt_per_K": {"300 K": 112}}, "gap_of_these_bands_eV": 1.18}, "structure": {"cell": {"a": 4.069, "c": 20.016}, "sites": [["Hg", "3a", 0, 0, 0], ["Zn", "3a", 0, 0, 0.4971], ["Se", "3a", 0, 0, 0.8687], ["S", "3a", 0, 0, 0.3819]], "relaxed_in": "r²SCAN+rVV10", "starting_structure": "a calculated one from the Alexandria database"}, "ground_state": {"method": "r²SCAN+rVV10", "program": "dft", "energy_above_hull_meV_per_atom": 84, "magnetic_order": "none"}, "notes_on_the_results": {"notes": ["The bands are r²SCAN's, corrected by a fit to HSE06's own levels at 59 k-points. Near the edges the fit misses a point that is left out of it by about 4 meV, on average.", "The bands have a gap of 1.18 eV, against a gap of 0.61 eV in r²SCAN with spin–orbit coupling.", "Within 0.3 eV of their top, the valence bands have maxima at Γ (one valley), at Γ (one valley, 0.05 eV lower) and at Γ (one valley, in one spin–orbit branch, 0.24 eV lower). Where the coupling parts the spins, a valley that is named for a point may lie beside it.", "At 900 K and light doping, the undoped crystal's own electrons and holes shrink the second set's values, which then hang on the gap.", "The undoped values hang on the gap, and the coefficient above all on the assumption that electrons and holes have the same relaxation time. At 900 K they hold only for a perfect crystal, since a real one's defects can outnumber so few carriers. At 300 and 600 K the gap is too wide for the sums to give them.", "The highest power factor is sought among the dopings of 10¹⁷ to 10²¹ per cm³ that give the coefficient the carriers' own sign, and leave the Fermi level within 0.5 eV of the gap. At 300, 600 and 900 K it is still rising at one of those limits. At 300 K its coefficient is under 100 μV/K in size, so the carriers' own conduction of heat would leave a poor thermoelectric."]}, "run_times": {"this_property": ["r²SCAN single point, 2 runs (4 atoms): 4 s (108 k-points) and 5 s (500 k-points) on 4 vCPUs.", "r²SCAN single point with band energies, 2 runs (4 atoms, 256 k-points): 4 s (bands at 3 k-points) and 31 s (bands at 150 k-points) on 4 vCPUs (AMD EPYC).", "r²SCAN+SOC single point with band energies, 3 runs (4 atoms, 196 k-points): from 14 s (bands at 16 k-points) to 23 s (bands at 12 k-points) on 4 vCPUs, summing to 52 s.", "r²SCAN+SOC single point with band energies, 2 runs (4 atoms, 196 k-points): 8 s (bands at 89 k-points) and 12 s (bands at 87 k-points) on 16 vCPUs (AMD EPYC).", "Gaussian-process model of a hybrid's correction to the bands, 3 runs: 1 to 2 s each on 4 vCPUs (Intel Xeon), summing to 4 s.", "HSE06+SOC single point with band energies, 2 runs (4 atoms, 75 k-points, light settings): 69 s (bands at 20 k-points) and 75 s (bands at 27 k-points) on 16 vCPUs (AMD EPYC).", "BoltzTraP2, band interpolation and Boltzmann transport (4 atoms, 10 bands, 216 irreducible k-points): 19 s on 4 vCPUs (Intel Xeon).", "BoltzTraP2, band interpolation and search for valleys (4 atoms, 10 bands, 216 irreducible k-points): 20 s on 4 vCPUs (Intel Xeon).", "Together these used 53 vCPU-minutes."]}}